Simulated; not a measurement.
{"formula": "Cs2Ga2As2O", "space_group": "C2/m", "property": "refractive index and optical absorption", "method": {"name": "r²SCAN+rVV10 by independent particles, moved to HSE06's gap, without excitons, local fields, phonons or spin–orbit coupling", "program": "dft", "known_error": "In our tests on 54 crystals with direct gaps over 1.2 eV, it missed the refractive index measured below the gap by 3% on average, while Abbe numbers were about a quarter too high, and absorption near the edge was often only half the measured."}, "notes": ["The onsets share the error of HSE06's gap. In our tests on 150 semiconductors to which it gave 1 to 4 eV, HSE06 missed the measured gap by 0.3 eV on average, and was up to about 1 eV too narrow in ionic ones.", "Coordinates of k are in the reciprocal axes of the conventional cell.", "The remaining notes are on the crystal's structure and ground state.", "The gap in r²SCAN+rVV10 is typically 20 to 30% too narrow, by our tests."], "caution": "Some of these results are doubtful; see the notes after them.", "values": {"refractive_index_at_long_wavelengths": 2.57, "electronic_permittivity": 6.61, "refractive_index_at_589_nm": 2.92, "refractive_index_at_589_nm_by_polarisation": {"nearly perpendicular to the bc plane": 2.5, "at 9° from c": 2.83, "along b": 3.38}, "birefringence_at_long_wavelengths": 0.456, "birefringence_at_589_nm": 0.878, "abbe_number": null, "onset_of_direct_absorption_at_1_per_μm_eV": 2.1, "onset_above_band_gap_eV": 0.41, "onset_of_direct_absorption_at_10_per_μm_eV": 2.8, "direct_absorption_at_589_nm_per_μm": 1.0, "efficiency_of_an_ideal_solar_cell_0.5_μm_thick_by_direct_absorption_percent": 18.4}, "structure": {"cell": {"a": 12.29, "b": 4.085, "c": 8.435, "beta": 120.85}, "sites": [["Cs", "4i", 0.4369, 0, 0.6701], ["Ga", "4i", 0.1676, 0, 0.0522], ["As", "4i", 0.2063, 0, 0.7826], ["O", "2a", 0, 0, 0]], "relaxed_in": "r²SCAN+rVV10", "starting_structure": "a calculated one from the Alexandria database"}, "ground_state": {"method": "r²SCAN+rVV10", "program": "dft", "energy_above_hull_meV_per_atom": 5, "magnetic_order": "none"}, "notes_on_the_results": {"notes": ["Every transition is moved up by 0.36 eV, which makes the least direct gap 1.80 eV, as in HSE06. The band gap in HSE06 is 1.70 eV, and without phonons nothing is absorbed between the two.", "The transition across r²SCAN+rVV10's least direct gap, at the zone-boundary point k = (1, 0, −0.5), is forbidden or nearly so: its Kane energy 2|p|²/m is under 0.01 eV. The first transition at that point whose mean Kane energy is 1 eV or more lies 1.00 eV higher.", "Direct absorption that is under 1 per μm, but can still matter in a thick piece, begins at the least direct gap of 1.80 eV.", "Some polarisation reaches 1 per μm at 2.03 eV, and at 2.90 eV all of them do, a spread of 0.87 eV. The first polarisation lies along b and the last at 4° from a, 90° apart.", "Up to 9 eV, the mean ε₂, smoothed by 0.1 eV, has peaks of 9.0 at 4.5 eV and 8.5 at 6.3 eV.", "Light of 589 nm lies above the direct gap, so the index there is the real part of a complex one, which we haven't tested and which can change fast with the wavelength. The mean index rises by 0.2564 from 656 to 486 nm, for an Abbe number of 7.5, which doesn't count, since the crystal absorbs at or near those wavelengths.", "Sunlight (AM1.5G) offers 22.5 mA/cm² above the band gap of 1.70 eV, of which a film 500 nm thick on a mirror, with no reflection at its front, absorbs 14.4 by direct transitions. With only the radiative loss of a perfect absorber with that gap, a film's efficiency would be 18.4%.", "Spin–orbit coupling, which is left out, narrows the band gap by 0.05 eV, and may move the onsets by as much."]}, "run_times": {"this_property": ["HSE06 single point with band energies (7 atoms, 108 k-points, bands at 5 k-points): 27 s on 16 vCPUs (Intel Xeon).", "r²SCAN+rVV10 single point with independent-particle optics (7 atoms, 108 k-points, 74 bands, k·p interpolation between the k-points): 55 s on 4 vCPUs (Intel Xeon).", "r²SCAN+rVV10 single point with independent-particle optics (7 atoms, 108 k-points, 1 k-point for the optics, 12 empty bands): 31 s on 4 vCPUs (Intel Xeon).", "Together these used 13 vCPU-minutes."]}}